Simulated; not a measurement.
{"formula": "TiCoZnAl", "space_group": "F-43m", "property": "magnetic moments under pressure", "method": {"name": "r²SCAN, from cells of slightly less and more volume with the shape and atoms relaxed, at 0 K", "program": "dft", "known_error": "In our tests of r²SCAN on three strongly magnetic metals, the net moment's fall with pressure was within 12% of the measured one in two of them, but three times too small in YFe₂, and in 29 crystals whose d ln m/d ln V was 1 or more, another meta-GGA found no magnetic order in half, and typically differed by a factor of two in the rest."}, "notes": ["The remaining notes are on the crystal's structure and ground state.", "r²SCAN puts the magnetic metals Cr, Fe and Co too low in energy beside many of their compounds, so one that has been made can seem unstable, most of all where that element is among its competing phases.", "r²SCAN can give a metal moments that are too large, or that the real one lacks, and can choose the wrong order."], "caution": "The crystal's structure or ground state is in some doubt; see the notes after the results.", "values": {"log_moment_slope_with_log_volume": 4.84, "hydrostatic_bulk_modulus_GPa": 139}, "structure": {"cell": {"a": 5.966}, "sites": [["Ti", "4a", 0, 0, 0], ["Co", "4c", 0.25, 0.25, 0.25], ["Zn", "4d", 0.75, 0.75, 0.75], ["Al", "4b", 0.5, 0.5, 0.5]], "relaxed_in": "r²SCAN", "starting_structure": "a calculated one from the Open Quantum Materials Database"}, "ground_state": {"method": "r²SCAN", "program": "dft", "energy_above_hull_meV_per_atom": 100, "magnetic_order": "antiferromagnetic"}, "notes_on_the_results": {"notes": ["With 2% less and more volume (steps of 0.02 in ln V), and the shape and atoms relaxed, in the same magnetic order, the pressure changes by +2.91 and −2.64 GPa, which is a bulk modulus of 139 GPa.", "The integral of the spin density's size, which is 0.31 μB per atom, changes by −9.93% when squeezed and by +9.45% when stretched, so d ln m/d ln V is 4.84.", "The remaining notes are on the crystal's structure and ground state.", "In its magnetic order, a distortion strains the crystal by up to 0.3%, which is averaged out in the structure that is given."]}, "run_times": {"this_property": ["r²SCAN relaxation in a fixed cell, 5 runs (8 atoms, 864 k-points, spin-polarised): from 13 s (1 step) to 33 s (4 steps) on 16 vCPUs (Intel Xeon), summing to 1.9 min."]}}